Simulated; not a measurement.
{"formula": "Sr2HoPaBi4", "space_group": "P2/m", "property": "refractive index and optical absorption", "method": {"name": "r²SCAN+rVV10 by independent particles, moved to HSE06's gap, without excitons, local fields, phonons or spin–orbit coupling", "program": "our DFT code", "known_error": "We have no test with 4f electrons held in the core, and in our tests on 54 other crystals with direct gaps over 1.2 eV, it missed the refractive index measured below the gap by 3% on average."}, "notes": ["The remaining notes are on the crystal's structure and ground state.", "Few compounds of Pa have been made, so a missing competing phase is likelier than usual.", "Ho is calculated as trivalent, with its 4f electrons held in the core, so their moment and levels are left out. Its PAW file is pslibrary's, regenerated with an added f projector that was set by agreement with VASP.", "Without spin–orbit coupling, the gap in r²SCAN+rVV10 of a compound of Pb, Bi or Po can be far wider than the real one, as it is in PbTe and Bi₂Te₃."], "caution": "Some of these results are doubtful; see the notes after them.", "structure": {"cell": {"a": 7.857, "b": 4.594, "c": 8.101, "beta": 109.01}, "sites": [["Sr", "1a", 0, 0, 0], ["Sr", "1e", 0.5, 0.5, 0], ["Ho", "1f", 0, 0.5, 0.5], ["Pa", "1g", 0.5, 0, 0.5], ["Bi", "2m", 0.2461, 0, 0.7237], ["Bi", "2n", 0.2621, 0.5, 0.2769]], "relaxed_in": "r²SCAN+rVV10", "starting_structure": "a calculated one from the Alexandria database"}, "values": {"refractive_index_at_long_wavelengths": 4.15, "electronic_permittivity": 17.2, "refractive_index_at_589_nm": 3.52, "refractive_index_at_589_nm_by_polarisation": {"nearly perpendicular to the bc plane": 3.22, "along b": 3.88, "at 4° from c": 3.46}, "birefringence_at_long_wavelengths": 0.474, "birefringence_at_589_nm": 0.654, "abbe_number": null, "onset_of_direct_absorption_at_1_per_μm_eV": 0.52, "onset_above_band_gap_eV": 0.1, "onset_of_direct_absorption_at_10_per_μm_eV": 1.06, "direct_absorption_at_589_nm_per_μm": 44, "efficiency_of_an_ideal_solar_cell_0.5_μm_thick_by_direct_absorption_percent": 9.9}, "ground_state": {"method": "r²SCAN+rVV10", "program": "our DFT code", "energy_above_hull_meV_per_atom": 6, "magnetic_order_without_4f_moments": "none"}, "notes_on_the_results": {"notes": ["Every transition is moved down by 0.03 eV, which makes the least direct gap 0.42 eV, as in HSE06. That is also its band gap.", "The transition across r²SCAN+rVV10's least direct gap, at Γ, is weak: its Kane energy 2|p|²/m is 0.19 eV, as a mean over polarisations. The first transition at that point whose mean Kane energy is 1 eV or more lies 0.72 eV higher.", "Some polarisation reaches 1 per μm at 0.49 eV, and at 0.80 eV all of them do, a spread of 0.31 eV. The first polarisation lies at 54° from a and the last at 4° from c, 59° apart.", "Up to 7 eV, the mean ε₂, smoothed by 0.1 eV, has peaks of 20 at 1.5 eV and 11 at 4.7 eV.", "Light of 589 nm lies above the direct gap, so the index there is the real part of a complex one, which we haven't tested and which can change fast with the wavelength. The mean index doesn't rise from 656 nm to 486, where it is 3.60 and 2.50, so it has no Abbe number.", "Sunlight (AM1.5G) offers 66.8 mA/cm² above the band gap of 0.42 eV, of which a film 500 nm thick on a mirror, with no reflection at its front, absorbs 63.4. With only the radiative loss of a perfect absorber with that gap, a film's efficiency would be 9.9%.", "With Pa and Bi, spin–orbit coupling could lower the edge by anything from almost nothing to about 1.2 eV, and no value from this spectrum is corrected for that. If p, d or f levels of Pa and Bi form a band edge, spin–orbit coupling mixes them, which can brighten a weak or forbidden transition, though not one that parity forbids, and can shrink the spread between polarisations. The 4f electrons of Ho are held in the core, so every transition from or to them is missing, and the real crystal can absorb light below these onsets. r²SCAN+rVV10 misplaces the f levels of Pa, so the transitions from or to them are unreliable.", "Spin–orbit coupling, which is left out, may take much of so narrow a gap or invert it, which would make this spectrum's edge false.", "The onsets share the error of HSE06's gap. We have no test on a narrow gap among heavy atoms with 4f electrons in the core, and in our tests on 56 compounds of Tl, Pb or Bi, HSE06 without spin–orbit coupling missed the measured gap by 0.5 eV on average, and was usually too wide.", "The remaining notes are on the crystal's structure and ground state.", "A further run in VASP shows that spin–orbit coupling may open, close or invert a gap in the ground state."]}, "run_times": {"this_property": ["Our DFT code, HSE06 single point with band energies (8 atoms, 54 k-points, bands at 7 k-points): 2.5 min on 16 vCPUs (AMD EPYC).", "Our DFT code, r²SCAN+rVV10 single point with independent-particle optics (8 atoms, 120 k-points, 60-point k-mesh for the optics, 127 bands, k·p interpolation between the k-points): 61 s on 4 vCPUs (AMD EPYC).", "Our DFT code, r²SCAN+rVV10 single point with independent-particle optics (8 atoms, 120 k-points, 1 k-point for the optics, 39 empty bands): 46 s on 4 vCPUs (AMD EPYC).", "Together these used 47 vCPU-minutes."]}}